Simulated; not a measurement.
{"formula": "CaMoSbO6", "space_group": "C2/c", "property": "dielectric response", "method": {"name": "r²SCAN+U (U = 2.7 eV on Mo) finite displacements for the vibrations and the Born charges, by forces and Berry phases, and HSE06 perturbation theory for the electronic permittivity, at 0 K, in its magnetic order", "program": "dft", "known_error": "In our tests of this method on magnetic insulators in which HSE06 gave a value, most of them with a U, the electronic permittivity was typically 5% from the measured one (12 crystals, whose mean errors reached 10%), and the static one typically 7% (15, many measured at room temperature, whose mean errors reached 21%), but no tested crystal had a moment on a 4d or 5d metal."}, "notes": ["Perturbation theory here doesn't take r²SCAN with spin, so the electronic permittivity is HSE06's, on the same structure.", "The indices and the reflectance, at normal incidence, hold well below the gap and above the vibrations, and the polarisability is by Clausius and Mossotti's relation. A single permittivity is a mean over directions, and the single index and the reflectance follow from the mean electronic permittivity. The principal indices are listed lowest first, and the birefringence is their spread.", "Tensors have x along a and y in the plane of a and b, and a Born tensor is that of the atom at its site's listed position, with a row for each direction of the field. An element's sites are numbered in the structure's order.", "The listed frequencies are harmonic, at Γ and transverse, with each degenerate set given once. Stability away from Γ wasn't calculated.", "The values leave out spin–orbit coupling.", "The remaining notes are on the crystal's structure and ground state.", "The gap in r²SCAN+U may be too narrow, but a U on Mo or W can also open a gap in a crystal that is really a metal.", "r²SCAN+U can choose the wrong magnetic order, or give one to a crystal that really has none.", "A U can give moments to a compound with one d electron that really has none, as it does the metal SrVO₃, and VO₂, whose ions really pair.", "With a U, an order of the d orbitals can distort a crystal far more than it really does."], "caution": "Some of these results are doubtful; see the notes after them.", "values": {"static_permittivity": 15.4, "electronic_permittivity": 4.03, "ionic_permittivity": 11.3, "refractive_index": 2.01, "principal_refractive_indices": [1.749, 2.089, 2.163], "birefringence": 0.415, "reflectance_below_the_gap": 0.112, "electronic_polarisability_Å3_per_formula_unit": 14.4, "static_permittivity_tensor": [[19.3, 0, 3.28], [0, 17.2, 0], [3.28, 0, 9.7]], "electronic_permittivity_tensor": [[4.35, 0, 0.12], [0, 4.68, 0], [0.12, 0, 3.07]], "born_charges_e": [{"site": "Ca", "mean": 2.72, "tensor": [[2.58, -0.13, 0.1], [0.26, 2.47, 0.04], [-0.01, 0.06, 3.12]]}, {"site": "Mo", "mean": 5.53, "tensor": [[6.54, 0, 0.69], [0, 6.35, 0], [0.45, 0, 3.7]]}, {"site": "Sb", "mean": 4.52, "tensor": [[5.52, 0, -0.31], [0, 5.71, 0], [0.22, 0, 2.33]]}, {"site": "O1", "mean": -2.06, "tensor": [[-1.69, -0.45, 0.47], [-0.32, -2.96, 0.58], [0.49, 0.39, -1.52]]}, {"site": "O2", "mean": -2.1, "tensor": [[-2.29, 0.66, 0.11], [0.9, -2.53, -0.64], [-0.12, -0.66, -1.49]]}, {"site": "O3", "mean": -2.23, "tensor": [[-3.34, 0.72, -0.82], [0.64, -1.77, -0.09], [-0.7, -0.23, -1.56]]}], "infrared_active_frequencies_cm-1": [95, 158, 164, 174, 185, 193, 196, 198, 258, 259, 267, 280, 296, 312, 312, 417, 459, 497, 505, 523, 531, 541, 598, 627, 653, 666, 706], "permittivity_that_each_adds": [1.93, 0.34, 0.0, 0.97, 0.75, 0.61, 0.12, 0.0, 0.31, 0.01, 0.87, 1.37, 0.53, 0.02, 0.33, 1.04, 0.49, 0.12, 0.14, 0.61, 0.26, 0.16, 0.32, 0.0, 0.01, 0.04, 0.0], "other_optical_frequencies_cm-1": [69, 72, 103, 104, 223, 224, 266, 284, 296, 300, 314, 327, 434, 464, 507, 514, 525, 534, 552, 634, 652, 659, 704, 710], "highest_polar_longitudinal_frequency_cm-1": 761}, "structure": {"cell": {"a": 5.164, "b": 9.353, "c": 9.93, "beta": 91.25}, "sites": [["Ca", "4a", 0, 0, 0], ["Mo", "4e", 0, 0.3372, 0.25], ["Sb", "4e", 0, 0.6599, 0.25], ["O", "8f", 0.1274, 0.4955, 0.1408], ["O", "8f", 0.1843, 0.1799, 0.141], ["O", "8f", 0.1903, 0.1902, 0.6434]], "relaxed_in": "r²SCAN+U (U = 2.7 eV on Mo)", "starting_structure": "a calculated one from the Alexandria database"}, "ground_state": {"method": "r²SCAN+U", "program": "dft", "energy_above_hull_meV_per_atom": 101, "magnetic_order": "antiferromagnetic"}, "notes_on_the_results": {"notes": ["Of the 11.3 that the ions add to the mean permittivity, 1.93 comes from the vibration at 95 cm⁻¹ (kinetic energy 39% Sb, 39% Mo, 11% Ca and 11% O), 1.37 from that at 280 cm⁻¹ (78% O and 12% Mo) and 1.04 from that at 417 cm⁻¹ (92% O). The polar vibrations' mean frequency, weighted by what each adds and taken over inverse squares, is 178 cm⁻¹.", "The lowest optical vibration's kinetic energy is 41% Sb, 30% Mo and 28% O, and the highest one's 80% O and 11% Mo.", "Where the gap without exact exchange is narrow or closed, as it is here, HSE06's electronic permittivity can be far off.", "The structure's symmetry forbids piezoelectricity.", "For comparison, the crystal was relaxed again and calculated wholly in PBEsol, with a U of 4.38 eV on Mo. Its volume there is 0.4% smaller. Its gap on the k-mesh is then 1.31 eV. That gives a mean electronic permittivity of 4.56 and a static one of 16.5, with the lowest vibration at 67 cm⁻¹. That relaxation, and any run in PBEsol with phonons or Berry phases, count in this record's times, but not in its values.", "The remaining notes are on the crystal's structure and ground state.", "The crystal's relaxation began in space group P-31c with 18 atoms in the primitive cell, and didn't keep that symmetry."]}, "run_times": {"this_property": ["r²SCAN+U finite-difference Γ-point phonons with their ground state (36 atoms, 54 k-points, spin-polarised): 36 min on 16 vCPUs (Intel Xeon).", "r²SCAN+U single point with Berry-phase polarisation, 28 runs (36 atoms, 112 k-points, spin-polarised): 56 s to 7.5 min each on 16 vCPUs, summing to 87 min.", "HSE06 single point (36 atoms, 20 k-points, spin-polarised): 22 min on 16 vCPUs (Intel Xeon).", "HSE06 DFPT permittivity and Born charges with their ground state (36 atoms, 20 k-points, further k-points of its own for the field's response, spin-polarised): 25 min on 32 vCPUs (Intel Xeon).", "PBEsol+U single point, 2 runs (36 atoms, 24 k-points, spin-polarised): 25 to 31 s each on 4 vCPUs (AMD EPYC).", "PBEsol+U single point (36 atoms, 84 k-points, spin-polarised): 23 s on 16 vCPUs (AMD EPYC).", "PBEsol+U search for the lowest filling of the orbitals (36 atoms, 6 k-points, spin-polarised, light settings): 2.5 min on 4 vCPUs (AMD EPYC).", "PBEsol+U relaxation (36 atoms, 24 k-points, spin-polarised, 8 steps): 28 s on 16 vCPUs (AMD EPYC).", "PBEsol+U single point with band energies, 3 runs (36 atoms, 84 k-points, spin-polarised): from 27 s (bands at 10 k-points) to 81 s (bands at 75 k-points) on 16 vCPUs (AMD EPYC), summing to 2.6 min.", "PBEsol+U DFPT Γ-point phonons, permittivity and Born charges with their ground state (36 atoms, 54 k-points, further k-points of its own for the field's response, spin-polarised): 14 min on 16 vCPUs (Intel Xeon).", "Together these used 57 vCPU-hours."]}}